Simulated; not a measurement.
{"formula": "RbNbH2Cl8", "space_group": "P-1", "property": "Bader charges", "method": {"name": "r²SCAN+rVV10, with Bader's analysis of the density", "program": "our DFT code", "known_error": "In our tests on over 100 crystals, our DFT code's and VASP's mean charges of an element differed by 0.01 e in the median, and by about 0.3 e at most, in perchlorates, where our DFT code's match a calculation with all the electrons."}, "notes": ["Sites are numbered by element in the order of the structure's list, and are given only where an element's atoms differ by 0.05 e or more.", "A Bader charge is not an oxidation state: in a salt it's usually smaller, and in an alloy it also counts how the atoms share the space.", "Our own script averages the atoms' charges, and gives any maximum of the density on a bond between two like atoms of a non-metal or metalloid to those atoms.", "The remaining notes are on the crystal's structure and ground state.", "The gap of a halide in r²SCAN+rVV10 is typically 25 to 35% too narrow, by our tests."], "caution": "The crystal's structure or ground state is in some doubt; see the notes after the results.", "structure": {"cell": {"a": 6.168, "b": 6.567, "c": 8.088, "alpha": 75.25, "beta": 77.8, "gamma": 85.82}, "sites": [["Rb", "1a", 0, 0, 0], ["Nb", "1g", 0, 0.5, 0.5], ["H", "2i", 0.43, 0.2905, 0.1891], ["Cl", "2i", 0.0569, 0.5261, 0.7748], ["Cl", "2i", 0.1799, 0.8231, 0.3684], ["Cl", "2i", 0.3427, 0.314, 0.4582], ["Cl", "2i", 0.4863, 0.2331, 0.0423]], "relaxed_in": "r²SCAN+rVV10", "starting_structure": "a calculated one from the Alexandria database"}, "values": {"mean_charges_e": {"Rb": 0.9, "Nb": 2.47, "H": 0.37, "Cl": -0.51}, "charges_of_unlike_sites_e": {"Cl1": -0.57, "Cl2": -0.55, "Cl3": -0.54, "Cl4": -0.39}, "mean_basin_volumes_Å3": {"Rb": 28.9, "Nb": 10.7, "H": 3.7, "Cl": 31.5}}, "ground_state": {"method": "r²SCAN+rVV10", "program": "our DFT code", "energy_above_hull_meV_per_atom": 27, "magnetic_order": "none"}, "notes_on_the_results": {"notes": ["The basins leave out 3% of the cell, where the density is under 0.001 electrons per bohr³.", "The remaining notes are on the crystal's structure and ground state.", "The crystal's strongest bonds, judged by their lengths, formed layers before its relaxation, and now form a three-dimensional network."]}, "run_times": {"this_property": ["Our DFT code, r²SCAN+rVV10 single point with Bader charges (12 atoms, 120 k-points): 12 s on 16 vCPUs (Intel Xeon)."]}}